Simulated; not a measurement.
{"material": "amorphous SiO₂/largely crystalline HfO₂ with an oxide layer of 75% Ba and 25% Lu", "family": "dipole layers between amorphous silica and largely crystalline hafnia", "design": {"dopant": "Ba", "codopant": "Lu", "share": 25}, "added_cations_1e14_per_cm2": {"Ba": 5.44, "Lu": 1.81}, "method": "Learned potentials made this structure. NEP89 quenched the two films, and PET-MAD relaxed them, and then, with every mass set to 25 u, melted the middle of the stack at 5000 K, held it at 3200 K for 4.5 ps, cooled it to 1400 K in 9 ps and then to 100 K, and relaxed it. r²SCAN at 500 eV (PAW, Γ point, dipole correction) then relaxed it for up to 12 steps, towards 0.12 eV/Å. Atoms tagged 0 stayed where the potentials put them, and those tagged 2 moved as one body. The undoped stacks' and crystalline oxides' values were calculated beforehand in the DFT code, with the same PAW files. A threshold shift is the vacuum step of a blank, which is the same stack with a layer of HfO₂, less this stack's.", "check_against_measurements": "This method missed its check: for six elements, differences between mean shifts were 0.32 V off, where 0.25 was allowed and predicting no change gives 0.44. That supports a large change's direction, and not its size. The other quantities are unchecked. No measured shift was compared for Ba. No measured shift was compared for Lu.", "limits": "There is no silicon channel, gate metal or fixed charge, and the layer was put at the interface by hand. The potentials have no explicit long-range electrostatics. PET-MAD's energies favour large dipoles more than r²SCAN's do, so it probably exaggerates differences between layers. The slab's free faces can set its gap. The melt's height is fixed by an assumed volume for each oxide, which the added thickness mostly repeats.", "note": "This is one small glass. Its step scatters from glass to glass by 0.6 to 1.2 V, depending on the layer, so only the mean of many is a prediction. A state's shares are as the DFT code divides it among the atoms, and another division would give other shares.", "zero_of_the_shifts": "The blank only adds HfO₂ to HfO₂, which should shift nothing, yet its vacuum step lies 0.26 ± 0.05 V from that of the stack with no layer, for an unknown cause. So the zero of these shifts is unsure by about that much, and those from the blank were mostly more negative than the measured ones.", "threshold_shift_of_all_cells_V": {"mean": -1.091, "standard_error": 0.083, "cells": 128, "mean_from_the_stack_with_no_layer": -0.827}, "r2SCAN": {"vacuum_step_hafnia_less_silica_eV": 0.926, "slab_gap_eV": 2.804, "highest_filled_state_shares": {"O": 0.95, "Si": 0.0, "Hf": 0.04, "Ba": 0.01, "Lu": 0.0}, "lowest_empty_state_shares": {"O": 0.65, "Si": 0.28, "Hf": 0.0, "Ba": 0.07, "Lu": 0.0}, "threshold_shift_V": -2.929, "largest_force_left_eV_per_angstrom": 0.084, "dopants": {"Ba": {"effective_coordination_number": 5.38, "oxygen_bond_angstrom": 2.678, "share_of_its_oxygens_on_Si": 0.55, "share_of_its_oxygens_on_Hf": 0.59}, "Lu": {"effective_coordination_number": 5.4, "oxygen_bond_angstrom": 2.211, "share_of_its_oxygens_on_Si": 0.36, "share_of_its_oxygens_on_Hf": 0.82}}, "Si_O_Si_bridges": 42, "oxygens_on_one_Si": 12, "O_O_bonds": 0}, "structure_from_the_learned_potentials": {"cell_angstrom": [10.5, 10.5, 30.0], "elements": "O O Si O Si Si Si O O O O Si O O O O O O O Si O Si O Si O Si Si O O Si O Si O O O O O Si O O Si O Si Si O O Si O O O O Si Si O O O Si O Si O O O O O O O O Si O Si Si O Hf O O Hf O Hf O O Hf O Hf O O O O O Hf Hf O O Hf O O O O Hf O O Hf O O O O O O O Hf Hf O O O O Hf O Hf O Hf Hf O O Hf Hf Hf O O Hf O O Hf O Hf O O O O Hf O Hf O O O O Ba Ba O Ba O O Lu O O Ba O O Ba Lu Ba O O", "tags": "01110001101101101001010101101101101111000100010111111011000110001001110122111111122221211221121121211211112212212122222112221121222221112211212111111111111111111", "positions_angstrom": [[1.367, 3.552, 9.213], [3.668, 8.651, 10.922], [5.803, 3.844, 10.412], [2.517, 3.222, 12.956], [2.68, 0.043, 7.418], [1.785, 3.06, 7.717], [7.221, 2.867, 6.102], [5.732, 8.547, 14.883], [7.018, 7.743, 10.68], [1.906, 1.447, 7.65], [3.503, 0.906, 11.702], [4.153, 8.417, 14.636], [5.672, 4.278, 8.805], [9.306, 9.925, 13.608], [10.427, 6.034, 13.626], [3.459, 10.0, 8.764], [3.377, 9.176, 15.884], [0.466, 3.497, 6.792], [2.461, 7.602, 8.744], [8.71, 3.118, 13.996], [6.526, 1.433, 5.7], [7.561, 6.223, 10.518], [8.234, 2.994, 7.454], [7.64, 9.264, 10.707], [9.153, 5.465, 6.724], [10.305, 6.072, 12.075], [8.288, 0.364, 12.867], [6.089, 9.77, 6.934], [9.193, 9.074, 11.11], [3.053, 9.849, 11.969], [8.081, 5.749, 9.042], [0.295, 8.909, 11.061], [9.41, 3.326, 10.114], [5.876, 3.805, 6.315], [10.362, 3.01, 13.883], [8.761, 6.133, 11.581], [6.316, 5.281, 11.031], [0.464, 3.45, 10.531], [10.291, 7.312, 8.037], [7.688, 7.738, 7.512], [4.943, 3.433, 7.625], [8.836, 1.244, 11.585], [8.811, 6.591, 7.845], [9.366, 3.856, 6.572], [3.839, 0.305, 6.27], [3.608, 9.369, 13.372], [5.399, 0.698, 6.667], [0.799, 2.211, 11.525], [6.895, 2.672, 10.47], [4.361, 1.881, 14.039], [2.515, 6.682, 17.077], [8.347, 2.706, 11.156], [3.858, 2.267, 12.572], [5.242, 8.067, 8.724], [4.601, 3.351, 11.459], [8.256, 3.643, 12.498], [3.756, 8.474, 9.296], [8.5, 3.417, 5.182], [6.584, 8.789, 8.102], [1.418, 9.749, 11.873], [0.645, 4.852, 11.339], [1.533, 9.385, 7.121], [3.312, 3.668, 7.415], [7.314, 9.8, 9.151], [8.599, 9.507, 16.43], [0.505, 9.265, 9.514], [5.182, 1.82, 7.857], [9.505, 8.246, 16.845], [7.069, 10.065, 12.024], [1.128, 2.314, 13.135], [1.046, 8.33, 8.3], [0.625, 7.349, 11.416], [8.509, 9.724, 23.284], [5.011, 0.659, 24.811], [3.775, 6.876, 14.269], [1.952, 8.47, 17.521], [3.552, 9.598, 18.755], [3.055, 1.05, 15.677], [5.407, 1.684, 20.593], [6.254, 0.167, 18.659], [9.823, 1.381, 20.899], [10.256, 5.592, 23.002], [1.504, 4.472, 23.288], [3.259, 0.336, 22.999], [3.257, 5.583, 22.993], [6.9, 5.679, 19.355], [10.259, 0.341, 22.991], [4.517, 7.107, 20.366], [10.136, 4.92, 20.257], [6.759, 7.059, 24.384], [1.507, 0.658, 24.812], [9.78, 5.016, 18.302], [0.822, 1.686, 18.09], [1.504, 3.1, 24.762], [8.414, 4.328, 21.149], [10.492, 0.274, 19.402], [5.004, 3.101, 24.766], [7.802, 5.13, 17.67], [3.256, 3.057, 22.806], [4.668, 3.32, 18.906], [6.592, 3.359, 20.222], [8.506, 5.911, 24.818], [1.5, 4.57, 21.099], [10.474, 2.807, 19.676], [8.287, 4.004, 15.23], [1.753, 7.848, 19.516], [10.257, 8.314, 22.805], [6.758, 8.313, 22.801], [6.353, 6.823, 20.867], [10.258, 7.062, 24.39], [5.008, 5.91, 24.807], [2.157, 2.614, 16.553], [10.259, 3.065, 22.804], [7.942, 1.702, 20.545], [3.259, 7.056, 24.38], [3.258, 8.309, 22.797], [10.259, 1.808, 24.386], [6.76, 0.34, 22.994], [6.759, 1.806, 24.389], [4.384, 1.184, 18.845], [4.963, 9.715, 21.219], [8.509, 0.658, 24.812], [1.508, 9.723, 23.283], [3.258, 1.806, 24.39], [10.422, 8.621, 20.306], [5.178, 4.528, 21.221], [8.507, 8.353, 24.757], [3.268, 8.669, 20.571], [5.007, 8.351, 24.755], [8.51, 3.1, 24.759], [5.007, 4.468, 23.287], [6.759, 5.588, 22.996], [8.508, 4.475, 23.289], [1.612, 0.102, 16.913], [10.233, 8.393, 18.275], [8.779, 9.894, 21.179], [1.51, 8.352, 24.756], [5.009, 9.722, 23.283], [2.545, 1.794, 19.429], [6.77, 10.407, 20.533], [1.51, 5.91, 24.813], [4.6, 1.302, 16.84], [6.753, 3.061, 22.808], [8.758, 6.84, 16.587], [3.118, 5.948, 12.217], [5.755, 8.329, 17.566], [9.717, 6.832, 20.556], [7.328, 1.385, 16.639], [1.504, 1.041, 14.059], [7.987, 1.59, 13.98], [3.292, 3.484, 20.622], [9.927, 1.63, 16.677], [7.331, 3.317, 18.308], [4.119, 4.64, 16.776], [1.504, 9.612, 21.26], [6.987, 8.404, 19.955], [0.53, 5.268, 15.994], [10.387, 10.479, 15.393], [7.39, 6.717, 14.358], [6.308, 5.765, 16.524], [0.399, 8.369, 15.938]]}, "structure_after_r2SCAN": {"cell_angstrom": [10.5, 10.5, 30.0], "elements": "O O Si O Si Si Si O O O O Si O O O O O O O Si O Si O Si O Si Si O O Si O Si O O O O O Si O O Si O Si Si O O Si O O O O Si Si O O O Si O Si O O O O O O O O Si O Si Si O Hf O O Hf O Hf O O Hf O Hf O O O O O Hf Hf O O Hf O O O O Hf O O Hf O O O O O O O Hf Hf O O O O Hf O Hf O Hf Hf O O Hf Hf Hf O O Hf O O Hf O Hf O O O O Hf O Hf O O O O Ba Ba O Ba O O Lu O O Ba O O Ba Lu Ba O O", "tags": "01110001101101101001010101101101101111000100010111111011000110001001110122111111122221211221121121211211112212212122222112221121222221112211212111111111111111111", "positions_angstrom": [[1.367, 3.552, 9.213], [3.736, 8.636, 10.91], [5.867, 3.819, 10.392], [2.609, 3.156, 12.886], [2.68, 0.043, 7.418], [1.785, 3.06, 7.717], [7.221, 2.867, 6.102], [5.992, 8.446, 14.649], [6.997, 7.7, 10.654], [1.906, 1.447, 7.65], [3.574, 0.898, 11.572], [4.419, 8.332, 14.41], [5.672, 4.278, 8.805], [9.627, 9.862, 13.302], [10.398, 5.935, 13.618], [3.459, 10.0, 8.764], [3.663, 8.913, 15.736], [0.466, 3.497, 6.792], [2.461, 7.602, 8.744], [8.881, 2.934, 13.982], [6.526, 1.433, 5.7], [7.594, 6.204, 10.528], [8.234, 2.994, 7.454], [7.657, 9.204, 10.681], [9.153, 5.465, 6.724], [10.359, 6.037, 12.072], [8.471, 0.273, 12.738], [6.089, 9.77, 6.934], [9.202, 8.92, 10.984], [3.138, 9.857, 11.939], [8.081, 5.749, 9.042], [0.32, 8.885, 11.078], [9.443, 3.352, 10.113], [5.876, 3.805, 6.315], [10.521, 2.888, 13.825], [8.822, 6.086, 11.537], [6.372, 5.238, 11.03], [0.493, 3.43, 10.544], [10.291, 7.312, 8.037], [7.688, 7.738, 7.512], [4.943, 3.433, 7.625], [8.901, 1.178, 11.432], [8.811, 6.591, 7.845], [9.366, 3.856, 6.572], [3.839, 0.305, 6.27], [3.792, 9.515, 13.352], [5.399, 0.698, 6.667], [0.864, 2.155, 11.459], [6.957, 2.657, 10.438], [4.557, 1.859, 13.896], [2.964, 6.382, 16.823], [8.403, 2.668, 11.139], [3.955, 2.23, 12.48], [5.242, 8.067, 8.724], [4.634, 3.33, 11.357], [8.35, 3.529, 12.529], [3.756, 8.474, 9.296], [8.5, 3.417, 5.182], [6.584, 8.789, 8.102], [1.521, 9.696, 11.808], [0.715, 4.83, 11.334], [1.533, 9.385, 7.121], [3.312, 3.668, 7.415], [7.314, 9.8, 9.151], [8.905, 9.044, 16.05], [0.505, 9.265, 9.514], [5.182, 1.82, 7.857], [9.83, 7.843, 16.598], [7.172, 10.008, 12.013], [1.263, 2.193, 13.061], [1.046, 8.33, 8.3], [0.668, 7.326, 11.432], [8.813, 9.307, 22.999], [5.315, 0.243, 24.526], [3.992, 6.89, 13.817], [2.271, 8.122, 17.314], [3.777, 9.201, 18.531], [3.302, 0.74, 15.479], [5.696, 1.267, 20.321], [6.462, -0.326, 18.397], [10.086, 0.993, 20.65], [10.561, 5.175, 22.717], [1.809, 4.056, 23.003], [3.563, -0.081, 22.714], [3.562, 5.166, 22.708], [7.215, 5.255, 19.025], [10.563, -0.076, 22.706], [4.867, 6.694, 20.033], [10.42, 4.539, 19.992], [7.063, 6.642, 24.099], [1.811, 0.241, 24.527], [10.095, 4.591, 18.023], [1.079, 1.347, 17.879], [1.809, 2.683, 24.477], [8.693, 3.931, 20.86], [10.809, -0.091, 19.169], [5.308, 2.685, 24.481], [8.123, 4.674, 17.308], [3.561, 2.641, 22.521], [4.976, 2.917, 18.67], [6.895, 2.944, 19.923], [8.81, 5.495, 24.533], [1.79, 4.201, 20.806], [10.726, 2.429, 19.441], [8.506, 3.734, 15.276], [2.031, 7.388, 19.265], [10.562, 7.898, 22.52], [7.062, 7.896, 22.516], [6.7, 6.335, 20.579], [10.563, 6.645, 24.105], [5.312, 5.493, 24.522], [2.376, 2.31, 16.333], [10.563, 2.648, 22.519], [8.216, 1.267, 20.211], [3.563, 6.64, 24.096], [3.562, 7.892, 22.512], [10.564, 1.391, 24.101], [7.064, -0.076, 22.709], [7.063, 1.389, 24.104], [4.644, 0.758, 18.639], [5.236, 9.295, 20.925], [8.814, 0.242, 24.527], [1.812, 9.306, 22.998], [3.563, 1.39, 24.105], [10.704, 8.218, 20.075], [5.507, 4.15, 20.936], [8.812, 7.937, 24.472], [3.559, 8.192, 20.337], [5.312, 7.934, 24.47], [8.814, 2.683, 24.474], [5.312, 4.052, 23.002], [7.063, 5.171, 22.711], [8.813, 4.058, 23.004], [1.877, -0.223, 16.678], [10.504, 8.075, 18.035], [9.081, 9.482, 20.897], [1.815, 7.935, 24.471], [5.314, 9.306, 22.998], [2.813, 1.451, 19.162], [7.055, 9.956, 20.262], [1.814, 5.494, 24.528], [4.833, 1.024, 16.626], [7.057, 2.644, 22.523], [9.109, 6.427, 16.386], [3.241, 5.87, 11.908], [5.896, 7.774, 17.446], [9.941, 6.439, 20.26], [7.578, 0.853, 16.482], [1.693, 0.885, 13.879], [8.179, 1.418, 13.896], [3.598, 3.133, 20.359], [10.157, 1.212, 16.459], [7.597, 2.885, 17.999], [4.5, 4.09, 16.543], [1.812, 9.187, 20.982], [7.295, 7.962, 19.696], [0.918, 4.988, 15.833], [10.684, 10.119, 15.197], [7.647, 6.596, 14.258], [6.578, 5.456, 16.265], [0.742, 7.976, 15.719]]}, "run_times": ["melt and quench of 2 cells with the learned potential PET-MAD, 64 runs (161 atoms): 1,954 to 5,116 s each on 4 vCPUs (AMD EPYC, Intel Xeon).", "r²SCAN relaxation, 128 runs (161 atoms): 110 to 1,022 s each on 16 vCPUs (AMD EPYC, Intel Xeon).", "HSE06 single point, 4 runs (161 atoms): 421 to 685 s each on 16 vCPUs (AMD EPYC, Intel Xeon)."]}